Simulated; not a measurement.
{"series": "Guests put into the same voids of amorphous Ru₇₂B₂₈, in which only the guest changes", "guest": "P", "host": "amorphous Ru₇₂B₂₈", "what": "One extra P atom, put in turn into each cell's roomiest void and the roomiest that lies 4.5 Å or more from that, and the lowest way that was found out of the place in which it comes to rest. That can be the site of a host atom, which it has pushed away. These are single hops, often uphill or with neighbours moving too, and not a path across the film.", "method": "Plane-wave PAW DFT in our DFT code, in neutral cells at the host's own lattice, with a Gaussian smearing of 0.1 eV and no vibrational terms. r²SCAN relaxed the atoms to about 0.025 eV/Å, and ran climbing-image elastic bands to 0.06, at the one k-point (¼, ¼, ¼) and without the program's default test that a top has only one unstable direction. Its energies are single points with a search for lower electronic states, on a shifted 2×2×2 mesh, with a smooth cutoff centred on 510 eV, and are extrapolated to no smearing. PBEsol and RPBE have the same structures, scaled to the host's volume in that functional, with no relaxation or search of their own, so a very low barrier can come out negative. They start from r²SCAN's state, or for a foreign guest from V to Ni afresh, with a moment on it.", "search": "The learned potential PET-MAD-S 1.6 let the guest fall, up to six times, to any lower state that it found within 2 Å or behind a barrier under 0.3 eV. It then pulled it in up to 16 directions until it rested in a well 2 Å or more away, and relaxed up to six of those paths. r²SCAN ran up to four of the lowest. From r²SCAN's start, another learned potential then made bands to up to 32 points around the guest, and r²SCAN ran up to three of the lowest. Where r²SCAN met a lower start, both searches proposed again from there, for up to six rounds in all. r²SCAN's lowest band from the last start that moves the guest 1.8 Å or more is given, with any that ends in a well preferred.", "definitions": "The solution energy is the cell's with the guest, less the host's and that of an atom of the guest's element. Where the host relaxed to a lower state once the guest was taken out, that state is the reference (host_settled_by_eV). The barrier is the path's top over its start, and the top over the element is the sum of those two. Any settling of the glass along the path counts in its top and end. An element's reference is its crystal, relaxed in each functional: black P, which swells by over 30% in RPBE. A rate is (kT/h) exp(−barrier/kT), with that prefactor assumed, for a guest that is already at the start. It ignores the hop back, and so is no rate of diffusion. Neighbours lie within 0.45 Å of the sum of the two covalent radii. Charges and volumes are Bader's, and are null where the program warned of unstable basins at or beside the guest, and for Be, whose charges proved erratic. Moments are Hirshfeld's, and in a host that is otherwise no magnet a small one on the cell alone may be an artefact. atoms_near lists those within 3.6 Å of the guest, by their x, y and z from it in Å. band is at the one k-point, and gives each image's distance of the guest from its start in Å, and its energy in eV. Of the other bands, an unfinished one was usually stopped as too high, so its top is no saddle, and one to no well ends under 0.05 eV below its top. band's_warnings are the program's own codes. estimated_change_at_a_relaxed_volume_eV comes from the pressures and the bulk modulus, and isn't included in any value.", "lab_check": "This missed its check. In 16 scored cases in Pd–Cu–Si and Fe–Ni–B glasses, the main method's mean barrier was on average 58% from the measured activation energy of diffusion (as tabulated by Faupel et al., Rev. Mod. Phys., 2003), and too low in all, where our mark was 25%. So these single hops' barriers and rates shouldn't be taken for those of long-range diffusion. Changes between guests in one glass were off by a mean of 0.84 eV, or 95% of their measured size, and 29 of the 45 over 0.3 eV had the right sign. No solution energy was checked.", "known_errors": "Sites differ, so in nitrides and carbides a case's mean solution energy has a standard error of about 0.24 eV (34% of its typical size), and its mean barrier one of 0.23 eV (18%). In other hosts those are 0.16 eV (26%) and 0.18 eV (16%). A missed path leaves a barrier too high, and a missed site leaves a solution energy too high and usually its barrier too low. A settling of the glass that no run exposed counts as binding, and leaves a solution energy too low. The later rounds of the search lowered the first round's top by over 0.1 eV in 161 of 791 voids. In 5% of hops the motion across the top is chiefly the host's, so the barrier of the guest's own step may differ. In 15 cases, a search twice as hard from another seed moved 90 solution energies by a mean of 0.24 eV (31% of their mean size): 22 down and 14 up by over 0.1 eV, and at worst by 2.0. It moved 88 barriers by a mean of 0.29 eV (22% of their mean size): 22 down and 24 up by over 0.1 eV, and at worst by 2.5. It moved those 15 cases' mean barriers by a mean of 0.16 eV (12% of their mean size). Going from the one k-point to the mesh moved 1309 barriers of voids and vacancies by a mean of 0.05 eV (5% of their mean size), and a 3×3×3 mesh then moved 16 voids' barriers by a mean of 0.02 eV (1% of their mean size). VASP's r²SCAN, on the same structures, differed from 23 barriers by a mean of 0.005 eV (0.5% of their mean size). The test of a top's order left 13 voids' barriers unchanged, 12 of them in metallic glasses. Three more, in trial cells of nitrides, gave no comparison, as the repeat found a lower start. No larger cell was tried.", "the_host": {"cells": "3 periodic cells with no surface, chosen from four or five for a low energy and no strong Bragg peak, though so small a cell can be partly ordered or demixed. Learned potentials quenched them from the melt (NEP89, under 1 GPa, at about 10, 40 and 600 K/ps). The learned PET-MAD-S 1.6 annealed each briefly and kept whichever of 270 or more local disturbances, swaps of unlike atoms among them, lowered it, and r²SCAN relaxed it to about zero stress. Such a glass can still settle further, and a deposited film can be more porous, less pure or crystalline.", "atoms_in_a_cell": {"B": 30, "Ru": 78}, "in_r²SCAN_without_spin": {"density_g_cm3": 10.73, "one_cell's_rough_bulk_modulus_GPa": 310, "states_at_the_Fermi_level_per_eV_and_atom": 0.76, "mean_Bader_charges_e": {"B": -0.12, "Ru": 0.05}}}, "over_the_voids": {"solution_energy_eV": {"count": 6, "mean": {"r²SCAN": -0.88, "PBEsol": -0.98, "RPBE": -0.73}, "r²SCAN's_range": [-1.4, 0.07], "r²SCAN's_standard_error": 0.21, "methods'_agreement_beyond_0.05_eV": {"on_each_member's_sign": {"agree": 6, "disagree": 0}, "on_each_pair's_order": {"agree": 13, "disagree": 1, "too_close_to_tell": 1}}}, "barrier_eV": {"count": 6, "mean": {"r²SCAN": 1.47, "PBEsol": 1.55, "RPBE": 1.37}, "r²SCAN's_range": [0.74, 1.85], "r²SCAN's_standard_error": 0.18, "methods'_agreement_beyond_0.05_eV": {"on_each_member's_sign": {"agree": 6, "disagree": 0}, "on_each_pair's_order": {"agree": 12, "disagree": 0, "too_close_to_tell": 3}}}, "top_over_the_element_eV": {"count": 6, "mean": {"r²SCAN": 0.59, "PBEsol": 0.57, "RPBE": 0.64}, "r²SCAN's_range": [0.03, 1.03], "r²SCAN's_standard_error": 0.16, "methods'_agreement_beyond_0.05_eV": {"on_each_member's_sign": {"agree": 5, "disagree": 0, "too_close_to_tell": 1}, "on_each_pair's_order": {"agree": 12, "disagree": 0, "too_close_to_tell": 3}}}}, "voids": [{"cell": 1, "solution_energy_eV": {"r²SCAN": -1.02, "PBEsol": -1.01, "RPBE": -0.81}, "barrier_eV": {"r²SCAN": 1.2, "PBEsol": 1.24, "RPBE": 1.16}, "top_over_the_element_eV": {"r²SCAN": 0.19, "PBEsol": 0.24, "RPBE": 0.35}, "end_over_start_eV": {"r²SCAN": 0.01, "PBEsol": -0.01, "RPBE": -0.01}, "log10_of_the_hop's_rate_per_s": {"100 °C": {"r²SCAN": -3.4, "PBEsol": -3.9, "RPBE": -2.8, "spread": 1.1}, "400 °C": {"r²SCAN": 4.1, "PBEsol": 3.9, "RPBE": 4.4, "spread": 0.5}}, "in_r²SCAN": {"start's_distance_from_the_void_Å": 0.5, "at_the_start": {"neighbours": {"B": {"count": 1, "shortest_Å": 2.3, "mean_Å": 2.3}, "Ru": {"count": 7, "shortest_Å": 2.29, "mean_Å": 2.36}}, "charge_e": -0.26, "volume_Å³": 11.6, "moment_μB": 0.0}, "host_atoms_displaced_over_1_Å_at_the_start": {"B": 1}, "rise_in_the_cell's_pressure_on_insertion_GPa": 3.07, "estimated_change_at_a_relaxed_volume_eV": {"solution_energy": -0.11, "barrier": -0.05}, "at_the_top": {"neighbours": {"Ru": {"count": 7, "shortest_Å": 2.19, "mean_Å": 2.42}}, "charge_e": -0.12, "volume_Å³": 12.3, "moment_μB": 0.0, "cell's_moment_μB": 0.6, "atoms_near": "Ru 1.08 -0.96 1.65; Ru -1.11 0.14 -1.95; Ru -1.98 0.91 0.62; Ru 1.79 0.62 -1.24; Ru -1.26 -2.03 0.67; Ru -0.17 2.39 -0.94; Ru 0.25 1.99 2.07; B 2.36 1.35 1.45; B 0.68 -2.90 0.84; Ru 2.43 -2.18 -0.31; B 0.71 1.39 -3.00; B -2.25 1.89 -1.76; Ru 1.10 -1.30 -3.03; B -1.75 1.41 2.65; Ru 0.32 -3.24 -1.39; Ru -3.02 -1.49 -1.20"}, "moving_most_across_the_top": "the guest", "at_the_end": {"neighbours": {"Ru": {"count": 9, "shortest_Å": 2.31, "mean_Å": 2.49}}, "charge_e": -0.18, "volume_Å³": 11.7, "moment_μB": 0.0}, "jump_Å": 2.61, "neighbours_left_behind": 4, "other_atoms_that_moved_over_1_Å": ["Ru 2.2", "B 1.7", "Ru 1.2", "Ru 1.2"], "band": [[0.0, 0.0], [0.0, 0.21], [0.2, 0.69], [0.5, 0.91], [0.8, 0.89], [1.2, 1.17], [1.8, 0.96], [2.3, 0.5], [2.3, 0.47], [2.4, 0.13], [2.6, -0.08]], "other_bands'_tops_eV": ["1.64", "2.13", "1.62 (to no well)", "1.54 (unfinished)", "1.65 (unfinished)"], "proposed_paths_that_gave_no_band": 1, "moved_with_spin": false, "rise_in_the_cell's_pressure_from_start_to_top_GPa": 0.62}}, {"cell": 1, "solution_energy_eV": {"r²SCAN": -1.19, "PBEsol": -1.32, "RPBE": -0.99}, "barrier_eV": {"r²SCAN": 1.78, "PBEsol": 1.83, "RPBE": 1.65}, "top_over_the_element_eV": {"r²SCAN": 0.59, "PBEsol": 0.51, "RPBE": 0.66}, "end_over_start_eV": {"r²SCAN": 0.55, "PBEsol": 0.71, "RPBE": 0.46}, "log10_of_the_hop's_rate_per_s": {"100 °C": {"r²SCAN": -11.1, "PBEsol": -11.8, "RPBE": -9.4, "spread": 2.4}, "400 °C": {"r²SCAN": -0.1, "PBEsol": -0.5, "RPBE": 0.8, "spread": 1.3}}, "in_r²SCAN": {"start's_distance_from_the_void_Å": 0.2, "at_the_start": {"neighbours": {"Ru": {"count": 7, "shortest_Å": 2.21, "mean_Å": 2.33}}, "charge_e": -0.1, "volume_Å³": 11.0, "moment_μB": 0.0, "atoms_near": "Ru -0.40 1.40 1.66; Ru 1.07 -1.92 -0.33; Ru 0.67 0.27 -2.13; Ru 2.10 1.06 0.21; Ru -1.54 1.63 -0.79; Ru -2.05 -1.21 -0.31; Ru -0.36 -1.54 1.91; B -0.39 -1.71 -2.27; B -2.23 -0.70 1.83; Ru 2.11 -0.64 2.12; B 2.26 -1.12 -2.07; Ru 0.64 3.19 -0.27; B 1.69 1.72 2.33; Ru -1.80 -0.06 -2.93; B -3.13 0.15 -1.49; B -0.86 1.95 -2.81"}, "host_atoms_displaced_over_1_Å_at_the_start": {}, "rise_in_the_cell's_pressure_on_insertion_GPa": 2.81, "estimated_change_at_a_relaxed_volume_eV": {"solution_energy": -0.09, "barrier": -0.06}, "at_the_top": {"neighbours": {"B": {"count": 1, "shortest_Å": 1.99, "mean_Å": 1.99}, "Ru": {"count": 6, "shortest_Å": 2.19, "mean_Å": 2.32}}, "charge_e": -0.01, "volume_Å³": 10.8, "moment_μB": 0.0, "atoms_near": "B -0.15 -1.26 -1.54; Ru 1.47 -0.55 1.53; Ru -1.40 1.02 -1.38; Ru 0.96 1.98 -0.28; Ru -1.92 0.08 1.20; Ru -0.50 -2.26 0.56; B 2.38 0.34 -0.41; Ru 1.75 -1.71 -0.95; Ru -2.09 -1.80 -1.53; B -2.92 1.43 -0.15; Ru -1.39 2.92 0.68; B -0.68 3.12 -1.33; Ru -0.21 -0.33 -3.45; Ru -0.28 -0.25 3.47; B -2.98 -1.77 0.62; Ru 2.01 1.07 -2.71"}, "moving_most_across_the_top": "the guest", "at_the_end": {"neighbours": {"Ru": {"count": 8, "shortest_Å": 2.27, "mean_Å": 2.39}}, "charge_e": -0.16, "volume_Å³": 11.1, "moment_μB": 0.0}, "jump_Å": 2.68, "neighbours_left_behind": 4, "other_atoms_that_moved_over_1_Å": ["B 2.7"], "band": [[0.0, 0.0], [0.1, 0.07], [0.4, 0.67], [1.3, 1.85], [2.0, 1.88], [2.4, 1.5], [2.6, 1.25], [2.7, 0.8], [2.7, 0.61]], "other_bands'_tops_eV": ["1.96", "2.07", "2.08 (unfinished)", "2.21 (unfinished)", "2.32 (unfinished)"], "moved_with_spin": false, "rise_in_the_cell's_pressure_from_start_to_top_GPa": 0.72}}, {"cell": 2, "took_the_site_of_a_host_atom": "B", "solution_energy_eV": {"r²SCAN": -0.95, "PBEsol": -1.08, "RPBE": -0.84}, "barrier_eV": {"r²SCAN": 1.84, "PBEsol": 1.93, "RPBE": 1.7}, "top_over_the_element_eV": {"r²SCAN": 0.89, "PBEsol": 0.85, "RPBE": 0.86}, "end_over_start_eV": {"r²SCAN": 1.7, "PBEsol": 1.76, "RPBE": 1.57}, "log10_of_the_hop's_rate_per_s": {"100 °C": {"r²SCAN": -11.9, "PBEsol": -13.2, "RPBE": -10.0, "spread": 3.2}, "400 °C": {"r²SCAN": -0.6, "PBEsol": -1.3, "RPBE": 0.4, "spread": 1.7}}, "in_r²SCAN": {"start's_distance_from_the_void_Å": 3.1, "at_the_start": {"neighbours": {"Ru": {"count": 8, "shortest_Å": 2.28, "mean_Å": 2.48}}, "charge_e": -0.21, "volume_Å³": 12.2, "moment_μB": 0.0, "atoms_near": "Ru 1.26 -0.40 -1.86; Ru -1.28 1.83 -0.65; Ru 0.43 -0.17 2.29; Ru -1.56 -1.02 -1.42; Ru -2.08 -0.09 1.20; Ru 2.09 -1.45 0.52; Ru -0.28 -2.67 0.46; Ru 1.56 2.15 -0.93; B 2.94 0.38 -0.60; Ru 2.47 1.21 1.36; Ru 0.33 2.71 1.43; Ru -0.85 0.77 -3.18; B 1.18 1.51 -3.00"}, "host_atoms_displaced_over_1_Å_at_the_start": {"B": 1}, "rise_in_the_cell's_pressure_on_insertion_GPa": 2.83, "estimated_change_at_a_relaxed_volume_eV": {"solution_energy": -0.1, "barrier": -0.13}, "at_the_top": {"neighbours": {"Ru": {"count": 7, "shortest_Å": 2.16, "mean_Å": 2.39}}, "charge_e": -0.02, "volume_Å³": 11.5, "moment_μB": 0.0, "atoms_near": "Ru -0.01 -1.24 1.77; Ru -1.87 1.09 -0.18; Ru 1.48 1.48 -0.70; Ru -0.18 -0.22 -2.31; Ru 1.86 -1.39 -0.49; B -0.05 -2.64 0.04; Ru -1.91 -1.66 -0.77; Ru 2.23 0.28 1.73; Ru -1.59 1.67 2.19; Ru -2.55 -0.85 1.70; B 2.63 0.40 -2.04; Ru -0.60 2.54 -2.15; B -1.71 -2.77 1.13; Ru 0.17 -2.80 -2.12"}, "moving_most_across_the_top": "the guest", "at_the_end": {"neighbours": {"B": {"count": 1, "shortest_Å": 2.24, "mean_Å": 2.24}, "Ru": {"count": 7, "shortest_Å": 2.22, "mean_Å": 2.36}}, "charge_e": -0.1, "volume_Å³": 11.1, "moment_μB": 0.0}, "jump_Å": 2.73, "neighbours_left_behind": 5, "other_atoms_that_moved_over_1_Å": [], "band": [[0.0, 0.0], [0.1, 0.39], [0.4, 0.67], [1.1, 1.58], [2.0, 1.8], [2.5, 1.78], [2.7, 1.72]], "other_bands'_tops_eV": ["1.81", "1.81", "1.90", "1.90"], "moved_with_spin": false, "rise_in_the_cell's_pressure_from_start_to_top_GPa": 1.47}}, {"cell": 2, "took_the_site_of_a_host_atom": "B", "doubts": ["Some of these results are doubtful; see the notes after them."], "solution_energy_eV": {"r²SCAN": 0.07, "PBEsol": 0.08, "RPBE": 0.18}, "barrier_eV": {"r²SCAN": 0.74, "PBEsol": 0.8, "RPBE": 0.71}, "top_over_the_element_eV": {"r²SCAN": 0.81, "PBEsol": 0.88, "RPBE": 0.89}, "end_over_start_eV": {"r²SCAN": 0.71, "PBEsol": 0.81, "RPBE": 0.67}, "log10_of_the_hop's_rate_per_s": {"100 °C": {"r²SCAN": 2.9, "PBEsol": 2.1, "RPBE": 3.4, "spread": 1.3}, "400 °C": {"r²SCAN": 7.6, "PBEsol": 7.1, "RPBE": 7.9, "spread": 0.8}}, "in_r²SCAN": {"start's_distance_from_the_void_Å": 3.1, "at_the_start": {"neighbours": {"B": {"count": 1, "shortest_Å": 2.13, "mean_Å": 2.13}, "Ru": {"count": 7, "shortest_Å": 2.19, "mean_Å": 2.35}}, "charge_e": -0.13, "volume_Å³": 11.0, "moment_μB": 0.0, "atoms_near": "B 1.52 -0.80 1.26; Ru -0.96 1.93 -0.39; Ru -0.58 -0.88 -1.94; Ru -0.50 -0.38 2.14; Ru 0.17 -2.29 0.29; Ru 1.43 1.55 1.03; Ru 1.32 1.25 -1.69; Ru 2.09 -1.22 -1.16; Ru -2.91 0.04 0.70; B 3.01 0.78 -0.46; B -1.54 -2.69 -0.81; B 1.38 -0.50 -3.06; B 2.40 -2.37 0.65; B -0.31 2.36 -2.49; Ru -2.04 1.84 2.31"}, "host_atoms_displaced_over_1_Å_at_the_start": {"B": 1}, "rise_in_the_cell's_pressure_on_insertion_GPa": 3.45, "estimated_change_at_a_relaxed_volume_eV": {"solution_energy": -0.14, "barrier": -0.06}, "at_the_top": {"neighbours": {"B": {"count": 1, "shortest_Å": 2.17, "mean_Å": 2.17}, "Ru": {"count": 7, "shortest_Å": 2.17, "mean_Å": 2.37}}, "charge_e": -0.04, "volume_Å³": 10.7, "moment_μB": 0.0}, "moving_most_across_the_top": "B, 3.0 Å from the guest", "at_the_end": {"neighbours": {"B": {"count": 1, "shortest_Å": 2.0, "mean_Å": 2.0}, "Ru": {"count": 6, "shortest_Å": 2.2, "mean_Å": 2.33}}, "charge_e": -0.07, "volume_Å³": 10.9, "moment_μB": 0.0}, "jump_Å": 2.46, "neighbours_left_behind": 6, "other_atoms_that_moved_over_1_Å": ["B 1.6"], "band": [[0.0, 0.0], [0.3, -0.01], [0.8, 0.01], [1.1, 0.03], [1.5, 0.04], [1.8, 0.16], [2.0, 0.48], [2.2, 0.65], [2.5, 0.59]], "other_bands'_tops_eV": ["0.67", "0.76", "0.68 (to no well)", "0.81 (unfinished)", "0.83 (unfinished)"], "moved_with_spin": false, "rise_in_the_cell's_pressure_from_start_to_top_GPa": 0.59}, "notes_on_the_results": {"doubts": ["The end lies under 0.05 eV below the top, on the band or in the single points, so the guest may fall straight back."]}}, {"cell": 3, "took_the_site_of_a_host_atom": "B", "solution_energy_eV": {"r²SCAN": -0.82, "PBEsol": -1.01, "RPBE": -0.71}, "barrier_eV": {"r²SCAN": 1.85, "PBEsol": 1.9, "RPBE": 1.67}, "top_over_the_element_eV": {"r²SCAN": 1.03, "PBEsol": 0.9, "RPBE": 0.95}, "end_over_start_eV": {"r²SCAN": 0.48, "PBEsol": 0.59, "RPBE": 0.42}, "log10_of_the_hop's_rate_per_s": {"100 °C": {"r²SCAN": -12.1, "PBEsol": -12.8, "RPBE": -9.6, "spread": 3.2}, "400 °C": {"r²SCAN": -0.7, "PBEsol": -1.1, "RPBE": 0.7, "spread": 1.8}}, "in_r²SCAN": {"start's_distance_from_the_void_Å": 1.6, "at_the_start": {"neighbours": {"Ru": {"count": 7, "shortest_Å": 2.23, "mean_Å": 2.39}}, "charge_e": -0.15, "volume_Å³": 12.3, "moment_μB": 0.0}, "host_atoms_displaced_over_1_Å_at_the_start": {"B": 1}, "rise_in_the_cell's_pressure_on_insertion_GPa": 2.73, "estimated_change_at_a_relaxed_volume_eV": {"solution_energy": -0.11, "barrier": -0.02}, "at_the_top": {"neighbours": {"Ru": {"count": 8, "shortest_Å": 2.16, "mean_Å": 2.51}}, "charge_e": -0.07, "volume_Å³": 12.0, "moment_μB": 0.0}, "moving_most_across_the_top": "the guest", "at_the_end": {"neighbours": {"B": {"count": 1, "shortest_Å": 2.0, "mean_Å": 2.0}, "Ru": {"count": 6, "shortest_Å": 2.25, "mean_Å": 2.39}}, "charge_e": -0.23, "volume_Å³": 12.2, "moment_μB": 0.0}, "jump_Å": 2.19, "neighbours_left_behind": 4, "other_atoms_that_moved_over_1_Å": ["B 1.6", "Ru 1.3"], "band": [[0.0, 0.0], [0.1, 0.07], [0.1, 0.13], [0.1, 0.21], [0.1, 0.44], [0.1, 0.76], [0.2, 1.03], [0.9], [1.6, 1.03], [2.1, 0.35], [2.2, 0.26]], "other_bands'_tops_eV": ["1.62", "1.71", "1.89", "2.11 (unfinished)", "3.39 (unfinished)"], "moved_with_spin": false, "rise_in_the_cell's_pressure_from_start_to_top_GPa": 0.27}}, {"cell": 3, "solution_energy_eV": {"r²SCAN": -1.4, "PBEsol": -1.53, "RPBE": -1.21}, "barrier_eV": {"r²SCAN": 1.43, "PBEsol": 1.59, "RPBE": 1.32}, "top_over_the_element_eV": {"r²SCAN": 0.03, "PBEsol": 0.06, "RPBE": 0.11}, "end_over_start_eV": {"r²SCAN": 0.11, "PBEsol": -0.01, "RPBE": 0.04}, "log10_of_the_hop's_rate_per_s": {"100 °C": {"r²SCAN": -6.5, "PBEsol": -8.5, "RPBE": -5.0, "spread": 3.5}, "400 °C": {"r²SCAN": 2.4, "PBEsol": 1.3, "RPBE": 3.3, "spread": 2.0}}, "in_r²SCAN": {"start's_distance_from_the_void_Å": 0.3, "at_the_start": {"neighbours": {"Ru": {"count": 9, "shortest_Å": 2.27, "mean_Å": 2.49}}, "charge_e": -0.16, "volume_Å³": 11.5, "moment_μB": 0.0, "atoms_near": "Ru -1.78 1.04 0.94; Ru -1.25 -0.97 -1.64; Ru 1.22 1.96 -0.38; Ru 1.42 -0.98 -1.66; Ru 1.95 -0.48 1.34; Ru 0.23 -2.38 0.37; Ru -0.65 -0.94 2.46; Ru 0.56 1.46 2.26; B -2.34 -1.10 1.04; Ru -0.01 1.16 -2.63; B -0.39 2.83 0.98; Ru -1.42 2.79 -1.04; B 2.26 1.06 -2.27; B 1.07 -2.34 2.27; B -0.11 -2.60 -2.25; Ru 3.43 0.50 -0.55"}, "host_atoms_displaced_over_1_Å_at_the_start": {"B": 1}, "rise_in_the_cell's_pressure_on_insertion_GPa": 2.58, "estimated_change_at_a_relaxed_volume_eV": {"solution_energy": -0.1, "barrier": -0.1}, "at_the_top": {"neighbours": {"B": {"count": 1, "shortest_Å": 2.16, "mean_Å": 2.16}, "Ru": {"count": 6, "shortest_Å": 2.18, "mean_Å": 2.41}}, "charge_e": -0.06, "volume_Å³": 12.2, "moment_μB": 0.0, "atoms_near": "B -2.09 -0.27 0.47; Ru -0.79 1.83 0.88; Ru -0.05 -0.47 -2.13; Ru 1.36 -1.78 0.11; Ru 0.48 -0.26 2.27; Ru -1.01 -2.31 1.07; Ru -2.00 1.28 -1.43; Ru -2.28 -1.58 -1.21; Ru 2.53 -0.27 -1.82; Ru 2.99 0.17 1.14; Ru 1.60 2.11 2.01; Ru -2.15 -0.28 2.59; B 2.16 -1.70 2.02; B 1.08 -2.11 -2.57; Ru 1.08 1.79 -2.85; Ru -0.31 3.35 -1.23; Ru 2.27 2.71 -0.57"}, "moving_most_across_the_top": "the guest", "at_the_end": {"neighbours": {"Ru": {"count": 8, "shortest_Å": 2.25, "mean_Å": 2.41}}, "charge_e": -0.19, "volume_Å³": 11.4, "moment_μB": 0.0}, "jump_Å": 2.16, "neighbours_left_behind": 5, "other_atoms_that_moved_over_1_Å": ["B 2.2", "B 2.0", "Ru 1.5"], "band": [[0.0, 0.0], [0.0, -0.01], [0.1, 0.11], [0.2, 0.15], [1.3, 1.32], [1.9, 1.14], [2.1, 1.18], [2.3, 0.9], [2.2, 0.39], [2.2, 0.16], [2.2, 0.09]], "other_bands'_tops_eV": ["1.46 (unfinished)", "1.93 (unfinished)", "2.33 (unfinished)", "2.35 (unfinished)", "1.74 (unfinished)"], "moved_with_spin": false, "rise_in_the_cell's_pressure_from_start_to_top_GPa": 1.12}}], "run_times": ["a search for paths on the learned potential PET-MAD-S 1.6 (109 atoms): 3,498 s on 16 vCPUs (Intel Xeon).", "r²SCAN relaxations and elastic bands in our DFT code, for a guest in a void, 12 runs (109 atoms): 59 to 146 s each on one H100.", "searches for saddles and their ends with a learned potential, and not DFT, 6 runs (109 atoms): 105 to 165 s each on one shared H100.", "searches for lower electronic states, and single points in r²SCAN, PBEsol and RPBE, in our DFT code, 7 runs (108 to 109 atoms): 31 to 130 s each on one H100.", "r²SCAN relaxation of an element's crystal in our DFT code (4 atoms): 27 s on 8 vCPUs (AMD EPYC).", "PBEsol relaxation of an element's crystal in our DFT code (4 atoms): 21 s on 8 vCPUs (AMD EPYC).", "RPBE relaxation of an element's crystal in our DFT code (4 atoms): 36 s on 8 vCPUs (AMD EPYC).", "searches for lower electronic states, and single points in r²SCAN, PBEsol and RPBE, in our DFT code, 2 runs (108 atoms): 33 to 41 s each on one H200."]}